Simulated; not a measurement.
{"formula": "Zn3MoN4", "space_group": "Pmn2_1", "property": "spontaneous polarisation and its reversal", "method": {"name": "r²SCAN, by the Berry phase along a path from a relaxed non-polar structure, at 0 K", "program": "The DFT code, with our own scripts for that structure, the path, the branch and the barrier", "known_error": "In our tests on 22 ferroelectric phases, the polarisation at 0 K was typically 28% from the one measured at finite temperature and usually too high, by half or more in all five with barriers under 5 meV per atom. At worst it was 6.6 times the measured one in SrBi₂Ta₂O₉ and 3.5 times in Sn₂P₂S₆, or 1.9 and 2.3 times other published values, which we took up only after seeing those misses. No measurement tests the barrier or the field."}, "notes": ["The polarisation is the change from the reference, a non-polar structure halfway to the reversed crystal, on the one branch that the Berry phase follows over 7 points of a path from there to the crystal, which are interpolated and not relaxed. It is the charge that this route carries, and one that moves other atoms, or turns whole molecules, can give another size or the opposite sign.", "The reference was relaxed with its symmetry held, and is given with its own axes, origin and order of sites.", "The shifts of the crystal's sites run from the reference to the crystal, and are measured from the mean of the N atoms.", "The reference is the top of the path. Another route could be easier.", "The ideal field comes from the path's steepest slope of the energy against the polarisation, with the whole crystal turning over at once. Real crystals switch at far lower fields, by moving the walls between domains, if they don't break down first.", "The remaining notes are on the crystal's structure and ground state.", "The gap in r²SCAN is typically 20 to 30% too narrow, by our tests."], "values": {"spontaneous_polarisation_μC_per_cm2": 132, "switching_barrier_upper_bound_meV_per_atom": 205, "polar_well_depth_upper_bound_meV_per_atom": 205, "ideal_switching_field_upper_bound_MV_per_cm": 34.5, "its_components_along_the_axes_μC_per_cm2": {"c": -132}, "quanta_between_branches_μC_per_cm2": {"c": 43.8}, "shifts_along_the_polarisation_Å": {"Zn1": 0.66, "Zn2": 0.67, "Mo": 0.66, "N1": 0.04, "N2": -0.14, "N3": 0.05}, "reference_band_gap_eV": 1.22, "reference_energy_above_the_crystal_meV_per_atom": 205, "reference_structure": {"space_group": "Pmmn", "origin_choice": 2, "cell": {"a": 4.715, "b": 6.799, "c": 5.842}, "sites": [["Zn", "2a", 0.25, 0.25, 0.1656], ["Zn", "4e", 0.25, 0.501, 0.6675], ["Mo", "2b", 0.25, 0.75, 0.1684], ["N", "2a", 0.25, 0.25, 0.8294], ["N", "2b", 0.25, 0.75, 0.8523], ["N", "4e", 0.25, 0.5133, 0.3254]]}}, "structure": {"cell": {"a": 6.499, "b": 5.623, "c": 5.296}, "sites": [["Zn", "2a", 0, 0.1669, 0], ["Zn", "4b", 0.2486, 0.3323, 0.4989], ["Mo", "2a", 0, 0.8299, 0.5], ["N", "2a", 0, 0.1429, 0.6162], ["N", "2a", 0, 0.8289, 0.1504], ["N", "4b", 0.2368, 0.6735, 0.6157]], "relaxed_in": "r²SCAN", "starting_structure": "a calculated one from the Materials Project"}, "ground_state": {"method": "r²SCAN", "program": "dft", "energy_above_hull_meV_per_atom": 0, "magnetic_order": "none"}, "notes_on_the_results": {"notes": ["The path has a gap at every point that was calculated."]}, "run_times": {"this_property": ["r²SCAN relaxation, 2 runs (16 atoms, 48 k-points): 31 s (2 steps) and 77 s (9 steps) on 4 vCPUs (Intel Xeon).", "r²SCAN single point (16 atoms, 192 k-points): 40 s on 4 vCPUs (Intel Xeon).", "r²SCAN single point with band energies (16 atoms, 48 k-points, bands at 92 k-points): 5 s on 16 vCPUs (AMD EPYC).", "r²SCAN single point with band energies, 5 runs (16 atoms, 48 k-points): from 6 s (bands at 19 k-points) to 35 s (bands at 55 k-points) on 4 vCPUs, summing to 99 s.", "r²SCAN single point with Berry-phase polarisation, 7 runs (16 atoms, 210 k-points): 37 s to 2.4 min each on 4 vCPUs, summing to 11 min.", "Together these used 62 vCPU-minutes."]}}